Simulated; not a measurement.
{"defect": "F in place of O", "place": "1.6 Å from the electrode's outer plane at interface 1", "stack": "amorphous HfO₂ between W(110) electrodes with 6.2 more O per nm²", "series": ["F in place of O, in a stack of amorphous HfO₂ between W(110) electrodes with 6.2 more O per nm², by its depth", "Impurities in place of O at interface 1, in a stack of amorphous HfO₂ between W(110) electrodes with 6.2 more O per nm², by the element", "F in place of O at the interface, for amorphous HfO₂ between electrodes, by the electrode"], "model": "The clean cell has 250 atoms and an area of 114 Å², with sides of 10.4 and 11.0 Å. It repeats the electrode and the oxide with no vacuum, so it's a shorted capacitor with two interfaces, whose outer planes of metal are 19.9 Å apart. The electrode is 5 atomic planes of bcc W(110). It has r²SCAN's lattice. The oxide has 7 O atoms beyond its formula for each interface. So thin a glass lies partly in layers along the electrodes. The learned potential PET-MAD melted the oxide and cooled it over 19 ps to its bulk's density, with springs that kept the electrode whole and the layers from mixing. r²SCAN took the lowest of 3 such stacks, tried 28 local disturbances on it (none of the last round lowered it by over 0.06 eV), and relaxed its atoms and period. It is one model, and a real interface has many structures. A barrier comes from a straight line through the oxide's inner potentials, extended towards the metal, though in a glass they can bend. ", "method": "Plane-wave PAW DFT, with waves that fade out about a cutoff of 510 eV and end at 561, a shifted 2×2×1 k-mesh and 0.2 eV of Gaussian smearing, extrapolated to none. The meta-GGA r²SCAN relaxed all the atoms. The screened hybrid HSE06, the meta-GGA LAK and the GGA PBEsol are single points on its structures. Each functional's last run had a search for lower electronic states, and a free spin unless a note says otherwise. A hybrid gives the oxide the widest gap of these, and is the least suited to the metal. The learned potential PET-MAD relaxed 14 starts at this site. r²SCAN relaxed 3 of the resulting forms. Before r²SCAN's lowest form was chosen, another learned potential relaxed 64 distortions of the best so far, and r²SCAN relaxed 3 of the new forms that it gave. The lattice is the clean stack's. Every formation energy includes r²SCAN's step to a 4×4×1 mesh, which is +0.05 eV. The oxide's band edges are its bulk's in the same functional, lined up by the potential at its inner atoms. A glass's lie in the tails of its bands. The cell is neutral, so any charge on the defect comes from the electrodes, whose Fermi level sets it. Every value is for this cell's 8.8 × 10¹³ defects per cm², with no correction to a lone defect. Inside the oxide that density favours smaller charges, lowers a positive defect's levels and raises a negative one's. No value has vibrations or temperature.", "known_errors": "Against 10 measured barriers for electrons, in stacks with stoichiometric interfaces, HSE06 was 1.34 eV off on average (42% of their size), mostly too low. That failed our check, as it did no better between like cases than predicting no change. Against 8 measured barriers for electrons, in stacks with oxidised interfaces, HSE06 was 0.80 eV off on average (25% of their size), mostly too low. That failed our check, as it did no better between like cases than predicting no change. A defect's shift of the barrier had the measured sign in 9 of 9 cases in HSE06, as a median over sites, though 7 of those medians were under 0.1 eV. No formation energy or size of a shift was checked. Where this model's barriers differ from a real gate's, a defect inside the oxide can take another charge there, and its energy differs by about its charge times that. In r²SCAN, doubling the cell's area (at one k-point) lowered the formation energies of charged defects inside the oxide by 0.07 to 0.21 eV in HfO₂ (four cases, averaging 3.5% of their mean size) and by 0.4 to 0.5 eV in SiO₂ (three, 23%). It moved two in amorphous Al₂O₃ by −0.1 and +0.7 eV, the second of which had rebuilt the small cell's glass, and two at an interface by up to 0.06 eV. A harder search, from other random starts, agreed within 0.02 eV in 22 of 23 sampled cases, and lowered one O vacancy in a glass by 1.4 eV (23%). Both used only PET-MAD. Further starts from another learned potential lowered 5 of 50 cases by over 0.1 eV, by a median of 0.4 eV (19%) and up to 4.8, and the method says whether this case had those. No search annealed, so a lower form can still be missed, above all in a glass.", "notes": ["The barrier's shift is this form's, and not the defect's in general. In r²SCAN another form is 0.04 eV higher, and at this cell's density shifts it by +0.14 eV instead of −0.10."], "conventions": "A formation energy exchanges atoms with F₂ molecules and O₂ molecules. Edges and peaks count from the Fermi level, and the near atoms' places from the defect, with z rising through the oxide from interface 1 to 2. The barrier runs from the Fermi level to the oxide's conduction edge. The bands' shift fades towards a far electrode because the two are shorted. The barrier's shift follows that of the bands back to the nearer interface, and a positive one raises the electrode's effective work function. A peak is one in the density of Kohn–Sham states on the oxide's atoms near the defect, between −5 and +2.8 eV, and isn't a charge transition level. An orbital of both spins that lay wholly on those atoms would count as two states.", "the_site_in_the_clean_stack_in_r²SCAN": [{"atom": "O97", "bonds_angstrom": ["W 2.04", "Hf 2.05", "W 2.06"], "bader_charge": -1.27}], "formation_energy_eV": {"HSE06": 0.74, "LAK": 0.46, "r²SCAN": 0.58, "PBEsol": 0.76}, "shift_of_that_barrier_eV": {"HSE06": -0.12, "LAK": -0.11, "r²SCAN": -0.1, "PBEsol": -0.09}, "agreement_of_the_functionals": {"formation_energy": "the same sign in all, with a spread of 0.30 eV, or 47% of its mean size", "shift_of_the_barrier": "the same sign in all, with a spread of 0.03 eV, or 29% of its mean size"}, "relaxed_structure": {"r²SCAN": {"bonds_angstrom": {"F251": {"Hf94": 2.14, "W67": 2.22, "W70": 2.22}}, "largest_move_of_a_host_atom_angstrom": {"within 5 Å": 0.23, "beyond": 0.29}, "near_atoms_angstrom": {"F251": [0.0, 0.0, 0.0], "Hf94": [0.94, -0.88, 1.7], "W67": [-0.18, 1.58, -1.54], "W70": [-0.02, -1.43, -1.69], "O242": [-0.33, 2.1], "O124": [2.45, -0.39, 0.35], "O177": [-0.25, 2.67, 0.25], "O140": [-2.61, 0.77, 0.03], "O175": [-2.03, -1.84, -0.19], "O131": [1.15, 1.04, 2.45], "Hf95": [-0.67, 1.93, 2.07], "W66": [2.51, 0.88, -1.47], "O141": [0.38, -2.77, 1.23], "W71": [-2.79, -0.59, -1.64], "Hf101": [-3.01, -0.86, 1.42], "W69": [2.59, -1.84, -1.56], "W53": [1.12, -0.24, -3.76]}}}, "other_minima_without_the_electronic_search": {"r²SCAN": [{"eV_higher": 0.04, "bonded_to": "two Hf and one W"}, {"eV_higher": 0.68, "bonded_to": "two Hf and two W"}]}, "electrons": {"HSE06": {"oxide_edges_nearest_the_defect_in_the_clean_stack_eV": {"valence": -4.11}, "those_edges_as_the_layer_of_defects_shifts_them_eV": {"valence": -4.19, "conduction": 1.37}, "peaks_that_it_adds_in_that_gap": "none found", "bader_electrons_gained_by_the_electrode": 0.49, "bader_charges": {"F251": -0.81, "Hf94": 2.74, "W67": 0.51, "W70": 0.26}, "their_changes_from_the_clean_stack": {"Hf94": 0.05, "W67": -0.2, "W70": -0.17}, "spin_on_the_near_atoms_muB": 0.0, "shift_of_the_oxide's_bands_eV_by_distance_from_that_interface": {"5 Å": -0.08, "7 Å": -0.07, "10 Å": -0.05, "13 Å": -0.03, "16 Å": -0.02}}, "LAK": {"oxide_edges_nearest_the_defect_in_the_clean_stack_eV": {"valence": -3.47}, "those_edges_as_the_layer_of_defects_shifts_them_eV": {"valence": -3.54, "conduction": 1.04}, "peaks_that_it_adds_in_that_gap": "none found", "bader_electrons_gained_by_the_electrode": 0.5, "bader_charges": {"F251": -0.81, "Hf94": 2.75, "W67": 0.5, "W70": 0.25}, "their_changes_from_the_clean_stack": {"Hf94": 0.05, "W67": -0.21, "W70": -0.19}, "spin_on_the_near_atoms_muB": 0.0, "shift_of_the_oxide's_bands_eV_by_distance_from_that_interface": {"5 Å": -0.07, "7 Å": -0.07, "10 Å": -0.05, "13 Å": -0.03, "16 Å": -0.02}}, "r²SCAN": {"oxide_edges_nearest_the_defect_in_the_clean_stack_eV": {"valence": -3.37}, "those_edges_as_the_layer_of_defects_shifts_them_eV": {"valence": -3.43, "conduction": 1.01}, "peaks_that_it_adds_in_that_gap": "none found", "bader_electrons_gained_by_the_electrode": 0.48, "bader_charges": {"F251": -0.8, "Hf94": 2.7, "W67": 0.5, "W70": 0.25}, "their_changes_from_the_clean_stack": {"Hf94": 0.05, "W67": -0.2, "W70": -0.17}, "spin_on_the_near_atoms_muB": 0.0, "shift_of_the_oxide's_bands_eV_by_distance_from_that_interface": {"5 Å": -0.07, "7 Å": -0.06, "10 Å": -0.05, "13 Å": -0.03, "16 Å": -0.02}}, "PBEsol": {"oxide_edges_nearest_the_defect_in_the_clean_stack_eV": {"valence": -3.04}, "those_edges_as_the_layer_of_defects_shifts_them_eV": {"valence": -3.09, "conduction": 0.8}, "peaks_that_it_adds_in_that_gap": "none found", "bader_electrons_gained_by_the_electrode": 0.45, "bader_charges": {"F251": -0.77, "Hf94": 2.58, "W67": 0.5, "W70": 0.26}, "their_changes_from_the_clean_stack": {"Hf94": 0.05, "W67": -0.18, "W70": -0.16}, "spin_on_the_near_atoms_muB": 0.0, "shift_of_the_oxide's_bands_eV_by_distance_from_that_interface": {"5 Å": -0.05, "7 Å": -0.06, "10 Å": -0.04, "13 Å": -0.02, "16 Å": -0.01}}}, "run_times": ["search of the defect's forms with the learned potential PET-MAD (250 atoms): 168 s on 16 vCPUs (AMD EPYC).", "relaxation with r²SCAN, 8 runs (250 atoms): 175 to 910 s each on 16 vCPUs (AMD EPYC).", "single point with r²SCAN, 4 runs (250 atoms): 304 to 1,079 s each on 32 vCPUs (AMD EPYC).", "relaxations with a learned potential, and not DFT (250 atoms): 11 s on one shared H100.", "single point with HSE06 (250 atoms): 222 s on one H100.", "single point with HSE06 (250 atoms): 244 s on one H200.", "single point with LAK, 2 runs (250 atoms): 974 to 1,932 s each on 32 vCPUs (AMD EPYC).", "single point with PBEsol, 2 runs (250 atoms): 487 to 940 s each on 32 vCPUs (AMD EPYC)."]}